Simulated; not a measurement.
{"formula": "V2Co2Ir2ZnAl", "space_group": "P-4m2", "property": "plasma frequency and Fermi velocity", "method": {"name": "r²SCAN", "program": "The DFT code and BoltzTraP2 26.3.1", "known_error": "In our tests on 28 metals, its plasma frequencies missed the measured ones by 13% in the median and were mostly too high, most of all in the magnets Fe and FeSn, at 1.7 and 2.6 times the measured."}, "notes": ["BoltzTraP2 interpolated the bands from 324 irreducible k-points. The sums over the Fermi surface are at 300 K, without spin–orbit coupling. The plasma frequency is Drude's, unscreened. All electrons are taken to have one mean free path λ, which isn't calculated. Correlations that make electrons heavier are left out.", "These are the figures of the magnetic order that is given, and can change much with that order.", "The remaining notes are on the crystal's structure and ground state.", "r²SCAN can give a metal moments that are too large, or that the real one lacks, and can choose the wrong order."], "values": {"plasma_frequency_eV": 2.13, "rms_fermi_velocity_1e5_m_per_s": 1.72, "resistivity_times_mean_free_path_1e-16_ohm_m2": 20.0, "lowest_plasma_frequency_eV": 1.75, "highest_plasma_frequency_eV": 2.3, "resistivity_times_mean_free_path_along_best_axis_1e-16_ohm_m2": 17.6, "resistivity_times_mean_free_path_along_worst_axis_1e-16_ohm_m2": 27.9}, "structure": {"cell": {"a": 4.174, "c": 5.912}, "sites": [["V", "1a", 0, 0, 0], ["V", "1c", 0.5, 0.5, 0.5], ["Co", "2g", 0, 0.5, 0.2462], ["Ir", "2g", 0, 0.5, 0.7434], ["Zn", "1b", 0.5, 0.5, 0], ["Al", "1d", 0, 0, 0.5]], "relaxed_in": "r²SCAN", "starting_structure": "a calculated one from the Open Quantum Materials Database"}, "ground_state": {"method": "r²SCAN", "program": "dft", "energy_above_hull_meV_per_atom": 0, "magnetic_order": "antiferromagnetic"}, "notes_on_the_results": {"notes": ["The plasma frequency is 2.30 eV in the ab plane and 1.75 along c, with a root mean square of 2.13. On their own k-mesh, these sums have 0.76 states per eV and atom at the Fermi level.", "The resistivity times λ is 17.6 × 10⁻¹⁶ Ω m² in the ab plane and 27.9 along c, with a harmonic mean of 20.0."]}, "run_times": {"this_property": ["r²SCAN single point with band energies, 3 runs (8 atoms, 864 k-points, spin-polarised): from 26 s (bands at 147 k-points) to 36 s (bands at 320 k-points) on 16 vCPUs (AMD EPYC), summing to 97 s.", "BoltzTraP2, band interpolation and Boltzmann transport, 2 runs (8 atoms, 10 bands): 4 s (147 irreducible k-points) and 4 s (324 irreducible k-points) on 4 vCPUs (AMD EPYC).", "Together these used 26 vCPU-minutes."]}}